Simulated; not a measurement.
{"formula": "Rb3MoF7", "space_group": "Cm", "property": "band gap", "method": {"name": "HSE06, without phonons or spin–orbit coupling", "program": "dft", "known_error": "In our one test on a magnet of a 4d or 5d metal HSE06's gap was about 2 eV wider than the measured one, and in 44 magnetic insulators of 3d metals it missed by 0.7 eV on average."}, "notes": ["The least direct gap is taken within one spin.", "Excitations within a partly filled d shell can absorb light far below this gap.", "An atomic sphere holds only a third to three quarters of a 4d or 5d ion's spin.", "Coordinates of k are in the reciprocal axes of the conventional cell.", "The remaining notes are on the crystal's structure and ground state.", "The gap in r²SCAN+U may be too narrow, but a U on Mo or W can also open a gap in a crystal that is really a metal.", "r²SCAN+U can choose the wrong magnetic order, or give one to a crystal that really has none."], "caution": "The crystal's structure or ground state is in some doubt; see the notes after the results.", "values": {"band_gap_eV": 4.17, "gap_type": "between opposite spins", "valence_top_at": "zone-boundary point k = (0, 0, 0.5)", "conduction_bottom_at": "zone-boundary point k = (0, 0, 0.5)", "least_direct_gap_eV": 4.32, "least_direct_gap_at": "zone-boundary point k = (0.5, 0.5, −0.5)", "sizes_of_the_largest_moments_within_atomic_spheres_μB": {"Mo": 1.18}}, "structure": {"cell": {"a": 9.345, "b": 9.463, "c": 6.321, "beta": 134.06}, "sites": [["Rb", "2a", 0, 0, 0], ["Rb", "4b", 0.0379, 0.2588, 0.5596], ["Mo", "2a", 0.5183, 0, 1.0517], ["F", "2a", 0.2533, 0, 0.6224], ["F", "2a", 0.3569, 0, 0.1589], ["F", "2a", 0.6821, 0, 0.9479], ["F", "4b", 0.2233, 0.3766, 0.405], ["F", "4b", 0.447, 0.2044, 0.9232]], "relaxed_in": "r²SCAN+U (U = 2.7 eV on Mo)", "starting_structure": "a calculated one from the Alexandria database"}, "ground_state": {"method": "r²SCAN+U", "program": "dft", "energy_above_hull_meV_per_atom": 0, "band_gap_eV": 3.93, "magnetic_order": "ferromagnetic", "kind_of_order_is_decided_in_this_method": false}, "notes_on_the_results": {"notes": ["The valence top is in the majority spin, and the conduction bottom in the other.", "The remaining notes are on the crystal's structure and ground state.", "The crystal's relaxation moved far from the starting structure.", "The magnetic order is undecided, since the lowest states are too close to rank with confidence.", "The gap depends on the order: in r²SCAN+U and on the same k-points, another state, with opposed spins and no net moment, has a gap that is 0.07 eV wider."]}, "run_times": {"this_property": ["HSE06 single point with band energies, 2 runs (11 atoms, 3×3×3 k-mesh, bands at 6 k-points, spin-polarised): 36 to 42 s each on 16 vCPUs (Intel Xeon).", "PBEsol+U single point, 2 runs (11 atoms, 16 k-points, spin-polarised): 11 to 13 s each on 4 vCPUs (Intel Xeon).", "PBEsol+U search for the lowest filling of the orbitals (11 atoms, 16 k-points, spin-polarised, light settings): 18 s on 4 vCPUs (Intel Xeon).", "Together these used 24 vCPU-minutes."]}}